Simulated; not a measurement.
{"formula": "CaMg2Cu2Si2", "space_group": "R-3m", "property": "Bader charges", "method": {"name": "r²SCAN, with Bader's analysis of the density", "program": "our DFT code", "known_error": "In our tests on over 100 crystals, our DFT code's and VASP's mean charges of an element differed by 0.01 e in the median, and by about 0.3 e at most, in perchlorates, where our DFT code's match a calculation with all the electrons."}, "notes": ["A Bader charge is not an oxidation state: in a salt it's usually smaller, and in an alloy it also counts how the atoms share the space.", "Our own script averages the atoms' charges, and gives any maximum of the density on a bond between two like atoms of a non-metal or metalloid to those atoms.", "Electrons between the atoms, as in an electride, count as an atom's unless the density has a maximum there."], "values": {"mean_charges_e": {"Ca": 1.41, "Mg": 1.55, "Cu": -0.69, "Si": -1.57}, "mean_basin_volumes_Å3": {"Ca": 14.2, "Mg": 6.3, "Cu": 20.0, "Si": 29.4}}, "structure": {"cell": {"a": 4.175, "c": 24.953}, "sites": [["Ca", "3a", 0, 0, 0], ["Mg", "6c", 0, 0, 0.1333], ["Cu", "6c", 0, 0, 0.4189], ["Si", "6c", 0, 0, 0.2505]], "relaxed_in": "r²SCAN", "starting_structure": "a calculated one from the Alexandria database"}, "ground_state": {"method": "r²SCAN", "program": "our DFT code", "energy_above_hull_meV_per_atom": 31, "magnetic_order": "none"}, "run_times": {"this_property": ["Our DFT code, r²SCAN single point with Bader charges (7 atoms, 722 k-points): 17 s on 4 vCPUs (AMD EPYC)."]}}